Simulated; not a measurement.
{"formula": "RbTiI3", "space_group": "P1", "property": "band gap and magnetic moments under pressure", "method": {"name": "r²SCAN+U+rVV10 (U = 1.4 eV on Ti), from cells of slightly less and more volume with the shape and atoms relaxed, at 0 K", "program": "dft", "known_error": "In our tests of r²SCAN on nine mostly stiff crystals without moments, the gap's dE/d ln V was on average 1.0 eV from the measured one and its dE/dP 7 meV per GPa, though a soft crystal's error per GPa can be many times that, and those tests say nothing of a magnet's slopes."}, "notes": ["The slopes leave out spin–orbit coupling, which can change them.", "The remaining notes are on the crystal's structure and ground state.", "In our tests on five chlorides and bromides, the gap in r²SCAN with a U was up to 1.5 eV too narrow.", "r²SCAN+U+rVV10 can choose the wrong magnetic order, or give one to a crystal that really has none.", "With a U, an order of the d orbitals can distort a crystal far more than it really does."], "caution": "Some of these results are doubtful; see the notes after them.", "values": {"gap_slope_with_pressure_meV_per_GPa": null, "gap_slope_with_log_volume_eV": null, "least_direct_gap_slope_with_log_volume_eV": null, "log_moment_slope_with_log_volume": 0.12, "hydrostatic_bulk_modulus_GPa": 14.8}, "structure": {"cell": {"a": 6.936, "b": 13.943, "c": 24.178, "alpha": 89.93, "beta": 89.96, "gamma": 89.87}, "sites": [["Rb", "1a", 0, 0, 0], ["Rb", "1a", 0.0001, 0.0038, 0.3411], ["Rb", "1a", 0.0014, 0.4893, 0.1717], ["Rb", "1a", 0.0006, 0.4988, 0.4996], ["Rb", "1a", 0.0011, 0.5037, 0.8405], ["Rb", "1a", 0.003, 0.9909, 0.6715], ["Rb", "1a", 0.4977, 0.6574, 0.0002], ["Rb", "1a", 0.5003, 0.1584, 0.5008], ["Rb", "1a", 0.5004, 0.6728, 0.6698], ["Rb", "1a", 0.5006, 0.1733, 0.1704], ["Rb", "1a", 0.5033, 0.6624, 0.341], ["Rb", "1a", 0.5041, 0.164, 0.8407], ["Ti", "1a", 0.1991, 0.831, 0.5036], ["Ti", "1a", 0.1995, 0.331, 0.0039], ["Ti", "1a", 0.2006, 0.8314, 0.8373], ["Ti", "1a", 0.204, 0.3312, 0.3374], ["Ti", "1a", 0.3539, 0.3314, 0.671], ["Ti", "1a", 0.3551, 0.8313, 0.171], ["Ti", "1a", 0.6984, 0.8313, 0.8374], ["Ti", "1a", 0.7012, 0.8308, 0.5035], ["Ti", "1a", 0.7017, 0.3311, 0.0036], ["Ti", "1a", 0.7017, 0.3312, 0.3375], ["Ti", "1a", 0.8539, 0.3312, 0.671], ["Ti", "1a", 0.8551, 0.8311, 0.171], ["I", "1a", 0.1038, 0.2704, 0.58], ["I", "1a", 0.1041, 0.4982, 0.6865], ["I", "1a", 0.1048, 0.7719, 0.0796], ["I", "1a", 0.1054, 0.9979, 0.1873], ["I", "1a", 0.1066, 0.2231, 0.7462], ["I", "1a", 0.108, 0.7219, 0.2456], ["I", "1a", 0.4468, 0.9277, 0.4237], ["I", "1a", 0.4473, 0.9321, 0.7584], ["I", "1a", 0.4494, 0.4052, 0.0911], ["I", "1a", 0.4489, 0.4269, 0.9233], ["I", "1a", 0.449, 0.8979, 0.9274], ["I", "1a", 0.4499, 0.6627, 0.4958], ["I", "1a", 0.4506, 0.1629, 0.9949], ["I", "1a", 0.4508, 0.4311, 0.258], ["I", "1a", 0.4508, 0.9042, 0.5914], ["I", "1a", 0.4522, 0.3987, 0.4272], ["I", "1a", 0.4517, 0.6627, 0.8256], ["I", "1a", 0.4552, 0.1625, 0.3263], ["I", "1a", 0.603, 0.4391, 0.5956], ["I", "1a", 0.604, 0.9405, 0.0962], ["I", "1a", 0.6053, 0.1644, 0.6552], ["I", "1a", 0.6063, 0.3923, 0.7619], ["I", "1a", 0.6066, 0.6646, 0.1543], ["I", "1a", 0.6073, 0.8907, 0.2623], ["I", "1a", 0.9458, 0.9995, 0.8458], ["I", "1a", 0.9492, 0.4994, 0.3454], ["I", "1a", 0.949, 0.7592, 0.7493], ["I", "1a", 0.9488, 0.763, 0.414], ["I", "1a", 0.949, 0.9996, 0.515], ["I", "1a", 0.9504, 0.2302, 0.0828], ["I", "1a", 0.9495, 0.4996, 0.0159], ["I", "1a", 0.9513, 0.2625, 0.9144], ["I", "1a", 0.9509, 0.7353, 0.9177], ["I", "1a", 0.9524, 0.258, 0.2498], ["I", "1a", 0.952, 0.7292, 0.5822], ["I", "1a", 0.9542, 0.2362, 0.4181]], "relaxed_in": "r²SCAN+U+rVV10 (U = 1.4 eV on Ti)", "starting_structure": "a measured one from the Crystallography Open Database"}, "ground_state": {"method": "r²SCAN+U+rVV10", "program": "dft", "energy_above_hull_meV_per_atom": 0, "band_gap_eV": 2.01, "band_gap_with_spin_orbit_eV": 1.99, "magnetic_order": "ferrimagnetic"}, "notes_on_the_results": {"notes": ["With 2% less and more volume (steps of 0.02 in ln V), and the shape and atoms relaxed, in the same magnetic order, the pressure changes by +0.32 and −0.28 GPa, which is a bulk modulus of 14.8 GPa. Each 1% of volume changes a by 0.40%, b by 0.30% and c by 0.30%, and the angles too.", "The r²SCAN+U+rVV10 gap changes by −23 meV when squeezed and by +11 meV when stretched. Those make no single slope. The squeezed side alone gives a dE/d ln V of 1.13 eV and the stretched side 0.56, and neither counts as a result.", "The least direct gap changes by −22 meV when squeezed and by +10 meV when stretched. Those make no single slope. The squeezed side alone gives a dE/d ln V of 1.11 eV and the stretched side 0.49, and neither counts as a result.", "The integral of the spin density's size, which is 0.41 μB per atom, changes by −0.26% when squeezed and by +0.24% when stretched, so d ln m/d ln V is 0.12.", "The remaining notes are on the crystal's structure and ground state.", "The crystal's structure is within 0.1 Å of space group P6_3.", "The crystal's relaxation began in space group P6_3cm with 30 atoms in the primitive cell, and didn't keep that symmetry.", "Its opposed Ti moments are equal, as in an antiferromagnet, and it counts as ferrimagnetic only because no symmetry relates their sites."]}, "run_times": {"this_property": ["r²SCAN+U+rVV10 relaxation in a fixed cell (60 atoms, 16 k-points, spin-polarised, 1 step): 11 min on 16 vCPUs (Intel Xeon).", "r²SCAN+U+rVV10 relaxation in a fixed cell, 10 runs (60 atoms, 16 k-points, spin-polarised): from 22 min (5 steps) to 40 min (6 steps) on 32 vCPUs (Intel Xeon), summing to 5.3 h.", "r²SCAN+U+rVV10 single point with band energies, 3 runs (60 atoms, 16 k-points, spin-polarised): from 13 min (bands at 21 k-points) to 14 min (bands at 19 k-points) on 16 vCPUs (Intel Xeon), summing to 41 min.", "Together these used 182 vCPU-hours."]}}